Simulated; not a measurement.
{"formula": "Rb2NiPd2O6", "space_group": "C2/m", "property": "altermagnetism and spin splitting", "method": {"name": "r²SCAN+U (U = 2.4 eV on Ni)", "program": "dft", "known_error": "Its classing of a given order agreed with a second analysis for all 137 antiferromagnets in our tests, so it is as sure as the calculated order and structure."}, "notes": ["These values belong to the calculated collinear order, which may well not be the real one, and another order would have others.", "The remaining notes are on the crystal's structure and ground state.", "In our tests on oxides of divalent Mn or Ni, the gap in r²SCAN with a U was mostly too narrow, by up to 1.8 eV.", "r²SCAN+U can choose the wrong magnetic order, or give one to a crystal that really has none."], "values": {"is_altermagnet": false, "largest_spin_moment_within_a_sphere_μB": 1.69}, "structure": {"cell": {"a": 5.348, "b": 9.28, "c": 6.556, "beta": 104.87}, "sites": [["Rb", "4g", 0, 0.1652, 0], ["Ni", "2c", 0, 0, 0.5], ["Pd", "4h", 0, 0.3339, 0.5], ["O", "4i", 0.2924, 0, 0.3396], ["O", "8j", 0.2205, 0.1706, 0.6583]], "relaxed_in": "r²SCAN+U (U = 2.4 eV on Ni)", "starting_structure": "a guess, made by putting other elements into another crystal's structure, and relaxing or resizing it with learned potentials"}, "ground_state": {"method": "r²SCAN+U", "program": "dft", "energy_above_hull_meV_per_atom": 0, "magnetic_order": "antiferromagnetic"}, "notes_on_the_results": {"notes": ["In the calculated order, spins are opposed in 2/3 of the Ni–Ni pairs at 5.35 Å and in none at 6.56 Å. The real crystal's pattern can be another.", "It isn't an altermagnet, since a translation takes one spin's atoms to the other's, which makes the two spins' bands the same at every k-point. None of the orders that were searched is one."]}}